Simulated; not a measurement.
{"formula": "BaLaBiNiO6", "space_group": "P1", "property": "band gap", "method": {"name": "HSE06, without phonons or spin–orbit coupling, but for the values that name the coupling", "program": "dft", "known_error": "In our tests on 44 magnetic insulators of 3d metals, HSE06 missed the measured gap, mostly an edge of absorption, by 0.7 eV on average, and was usually too wide."}, "notes": ["Whether the gap is direct is judged in the zone of the magnetic cell, which is twice as large as the crystal's primitive cell and folds its bands.", "That is with the moments along c, and is only an estimate, since a magnet's band edges may be other states in the two methods.", "The remaining notes are on the crystal's structure and ground state.", "r²SCAN+U can choose the wrong magnetic order, or give one to a crystal that really has none."], "caution": "The crystal's structure or ground state is in some doubt; see the notes after the results.", "values": {"band_gap_eV": 1.91, "gap_type": "direct", "least_direct_gap_eV": 1.91, "band_gap_with_spin_orbit_eV": 1.93, "sizes_of_the_largest_moments_within_atomic_spheres_μB": {"Ni": 1.69}}, "structure": {"cell": {"a": 5.783, "b": 5.785, "c": 5.802, "alpha": 119.53, "beta": 119.63, "gamma": 90.36}, "sites": [["Ba", "1a", 0, 0, 0], ["La", "1a", 0.4877, 0.5181, 0.0034], ["Bi", "1a", 0.7516, 0.2515, 0.5027], ["Ni", "1a", 0.2499, 0.7521, 0.5026], ["O", "1a", 0.0493, 0.4485, 0.4939], ["O", "1a", 0.0517, 0.5197, 0.0062], ["O", "1a", 0.4772, 0.9534, 0.9995], ["O", "1a", 0.4914, 0.0972, 0.5899], ["O", "1a", 0.5337, 0.5333, 0.4648], ["O", "1a", 0.9302, 0.9258, 0.462]], "relaxed_in": "r²SCAN+U (U = 2.4 eV on Ni)", "starting_structure": "a calculated one from the Alexandria database"}, "ground_state": {"method": "r²SCAN+U", "program": "dft", "energy_above_hull_meV_per_atom": 33, "band_gap_eV": 1.22, "band_gap_with_spin_orbit_eV": 1.24, "magnetic_order": "antiferromagnetic"}, "notes_on_the_results": {"notes": ["The gap with spin–orbit coupling is HSE06's, plus the 0.02 eV that the coupling adds to the gap in r²SCAN+U on this structure.", "The remaining notes are on the crystal's structure and ground state.", "The crystal's relaxation began in space group Cm with 10 atoms in the primitive cell, and didn't keep that symmetry."]}, "run_times": {"this_property": ["HSE06 single point with band energies (20 atoms, 24 k-points, bands at 4 k-points, spin-polarised): 74 s on 16 vCPUs (AMD EPYC)."]}}